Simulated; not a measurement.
{"formula": "BaSr6Ca3", "space_group": "P-1", "property": "magnetic ground state among collinear orders", "method": {"name": "r²SCAN", "program": "dft", "known_error": "On metals with no moment on V to Ni or in an f shell in our tests, it told rightly whether a magnet has a net moment or is an antiferromagnet in 4 of 7, gave moments to 7 of 18 that have no magnetic order, and made weak magnets' moments several times too large. Its competing phases and elements may have used any of our builds. Put on one zero, their energies agreed within 0.13 meV per atom in nine of ten, but about one magnetic run in fifty ended in another state."}, "notes": ["The moments are spins alone, and a site's is that within a sphere whose radius is about 0.4 of its atom's shortest bond.", "A label such as Ba1 counts that element's sites, in the structure's order."], "caution": "Some of these results are doubtful; see the notes after them.", "structure": {"cell": {"a": 8.514, "b": 9.342, "c": 14.699, "alpha": 96.58, "beta": 106.7, "gamma": 103.03}, "sites": [["Ba", "1a", 0, 0, 0], ["Ba", "1b", 0, 0, 0.5], ["Sr", "2i", 0.1003, 0.5911, 0.3951], ["Sr", "2i", 0.2007, 0.2034, 0.8009], ["Sr", "2i", 0.2984, 0.8035, 0.1983], ["Sr", "2i", 0.3032, 0.803, 0.7044], ["Sr", "2i", 0.3974, 0.3968, 0.0991], ["Sr", "2i", 0.4042, 0.3996, 0.5979], ["Ca", "1d", 0.5, 0, 0], ["Ca", "1f", 0.5, 0, 0.5], ["Ca", "2i", 0.0999, 0.599, 0.9016], ["Ca", "2i", 0.2007, 0.2005, 0.2987]], "relaxed_in": "r²SCAN", "starting_structure": "a calculated one from the Alexandria database"}, "values": {"magnetic_order": "ferromagnetic", "kind_of_order_is_decided_in_this_method": false, "net_moment_μB_per_formula_unit": 0.38, "magnetisation_T": 0.008, "site_moments_μB": {"Ba1": 0.13, "Ba2": -0.08, "Sr2": 0.05, "Sr5": 0.06, "Ca1": 0.05, "Ca2": -0.05}, "spin_polarisation_at_fermi_level_percent": -2, "list_of_orders": [{"order": "weak moments", "energy_meV_per_magnetic_atom": 0}, {"order": "no moments", "energy_meV_per_magnetic_atom": 113}]}, "ground_state": {"method": "r²SCAN", "program": "dft", "energy_above_hull_meV_per_atom": 28}, "notes_on_the_results": {"notes": ["By their coarse meshes of k-points, the list's energies can be several meV off.", "The polarisation is averaged over about 0.1 eV, and is negative since it favours the minority spin.", "The magnetic order is undecided, since no order with opposed spins was tried. The values are for parallel spins. DFT often gives a metal weak moments that the real one lacks, so this one's may not be real.", "This is the lowest state found from two collinear starts. The list's distances and energies, per Ba, are from rougher runs with fewer k-points, on the structure relaxed from parallel spins. With the two compared states relaxed and with the full k-points, the best other state, which has no moments, lies 111 meV per Ba higher. Most of the moment lies outside the spheres of the atoms that count as magnetic, so these energies aren't couplings between those atoms' spins."]}}